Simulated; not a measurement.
{"formula": "Li3TaSeS3", "space_group": "R3m", "property": "refractive index and optical absorption", "method": {"name": "r²SCAN+rVV10 by independent particles, moved to HSE06's gap, without excitons, local fields, phonons or spin–orbit coupling", "program": "dft", "known_error": "In our tests on 54 crystals with direct gaps over 1.2 eV, it missed the refractive index measured below the gap by 3% on average, while Abbe numbers were about a quarter too high, and absorption near the edge was often only half the measured."}, "notes": ["The onsets share the error of HSE06's gap. In our tests on 150 semiconductors to which it gave 1 to 4 eV, HSE06 missed the measured gap by 0.3 eV on average, and was up to about 1 eV too narrow in ionic ones.", "Coordinates of k are in the reciprocal axes of the conventional cell.", "The remaining notes are on the crystal's structure and ground state.", "The gap in r²SCAN+rVV10 is typically 20 to 30% too narrow, by our tests."], "values": {"refractive_index_at_long_wavelengths": 1.95, "electronic_permittivity": 3.81, "refractive_index_at_589_nm": 2.03, "refractive_index_at_589_nm_by_polarisation": {"across c": 2.01, "along c": 2.08}, "birefringence_at_long_wavelengths": 0.046, "birefringence_at_589_nm": 0.062, "abbe_number": 16, "onset_of_direct_absorption_at_1_per_μm_eV": 4.25, "onset_above_band_gap_eV": 0.29, "onset_of_direct_absorption_at_10_per_μm_eV": 4.29, "direct_absorption_at_589_nm_per_μm": 0, "efficiency_of_an_ideal_solar_cell_0.5_μm_thick_by_direct_absorption_percent": 0.0}, "structure": {"cell": {"a": 8.664, "c": 10.182}, "sites": [["Li", "9b", 0.1638, 0.8362, 0], ["Ta", "3a", 0, 0, 0.1698], ["Se", "3a", 0, 0, 0.4052], ["S", "9b", 0.1913, 0.8087, 0.7601]], "relaxed_in": "r²SCAN+rVV10", "starting_structure": "a calculated one from the Open Quantum Materials Database"}, "ground_state": {"method": "r²SCAN+rVV10", "program": "dft", "energy_above_hull_meV_per_atom": 87, "magnetic_order": "none"}, "notes_on_the_results": {"notes": ["Every transition is moved up by 0.65 eV, which makes the least direct gap 4.25 eV, as in HSE06. The band gap in HSE06 is 3.96 eV, and without phonons nothing is absorbed between the two.", "The transition across r²SCAN+rVV10's least direct gap, at the zone-boundary point k = (0.5, 0, 0.5), is weak: its Kane energy 2|p|²/m is 0.84 eV, as a mean over polarisations (0.42 across c and 1.7 along c). The first transition at that point whose mean Kane energy is 1 eV or more lies 0.98 eV higher. But absorption is strong just above that gap, so the transition across the least direct gap doesn't describe the edge.", "Up to 11 eV, the mean ε₂, smoothed by 0.1 eV, has 8 peaks, of which the lowest in energy and the most prominent are 6.5 at 4.6 eV, 7.1 at 5.3 eV, 6.5 at 7.5 eV and 4.4 at 9.4 eV.", "Spin–orbit coupling, which is left out, narrows the band gap by 0.06 eV, but hardly changes the least direct one."]}, "run_times": {"this_property": ["HSE06 single point with band energies (8 atoms, 3×3×3 k-mesh, bands at 3 k-points): 16 s on 16 vCPUs (Intel Xeon).", "r²SCAN+rVV10 single point with independent-particle optics (8 atoms, 108 k-points, 73 bands, k·p interpolation between the k-points): 59 s on 4 vCPUs (Intel Xeon).", "r²SCAN+rVV10 single point with independent-particle optics (8 atoms, 108 k-points, 1 k-point for the optics, 25 empty bands): 33 s on 4 vCPUs (Intel Xeon).", "Together these used 10 vCPU-minutes."]}}